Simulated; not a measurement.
{"formula": "C5H8O3", "space_group": "C2/c", "property": "electric field gradients and quadrupole couplings", "method": {"name": "r²SCAN+rVV10", "program": "dft", "known_error": "In our tests on 74 crystals, 83 quadrupole couplings of various elements lay typically 10% from the measured ones, and within 25% four times in five, though small ones can be far off."}, "notes": ["The gradients are for atoms at rest. Vzz is the tensor's principal value of largest size. A coupling is the size of eQVzz/h, for the isotope's tabulated quadrupole moment Q (Stone, IAEA, INDC(NDS)-0833, 2021). A site's number counts its element's sites in the structure's order.", "Our tests had no ²H. Where water or a CH₃, NH₃ or NH₄ group turns, a measured coupling is an average, and can be far smaller.", "The remaining notes are on the crystal's structure and ground state.", "In a crystal of molecules, the gap in r²SCAN+rVV10 was typically 35 to 45% narrower than by G₀W₀ in our tests."], "structure": {"cell": {"a": 11.108, "b": 6.7, "c": 7.154, "beta": 100.94}, "sites": [["C", "4e", 0, 0.0509, 0.25], ["C", "8f", 0.0625, 0.2715, 0.8183], ["C", "8f", 0.1676, 0.351, 0.735], ["H", "8f", 0.0558, 0.3452, 0.9517], ["H", "8f", 0.155, 0.5112, 0.713], ["H", "8f", 0.1711, 0.2792, 0.599], ["H", "8f", 0.2546, 0.3282, 0.8326], ["O", "4e", 0, 0.231, 0.25], ["O", "8f", 0.0827, 0.0605, 0.8644]], "relaxed_in": "r²SCAN+rVV10", "starting_structure": "a measured one from the Crystallography Open Database"}, "values": {"sites": {"C1": {"Vzz_1e21_V_per_m2": -2.63, "asymmetry": 0.56}, "C2": {"Vzz_1e21_V_per_m2": 4.97, "asymmetry": 0.22}, "C3": {"Vzz_1e21_V_per_m2": 0.82, "asymmetry": 0.13}, "H1": {"Vzz_1e21_V_per_m2": 2.65, "asymmetry": 0.05, "isotope": "2H", "quadrupole_coupling_size_MHz": 0.183, "highest_NQR_line_MHz": 0.139}, "H2": {"Vzz_1e21_V_per_m2": 2.79, "asymmetry": 0.01, "isotope": "2H", "quadrupole_coupling_size_MHz": 0.193, "highest_NQR_line_MHz": 0.145}, "H3": {"Vzz_1e21_V_per_m2": 2.75, "asymmetry": 0.04, "isotope": "2H", "quadrupole_coupling_size_MHz": 0.19, "highest_NQR_line_MHz": 0.144}, "H4": {"Vzz_1e21_V_per_m2": 2.83, "asymmetry": 0.03, "isotope": "2H", "quadrupole_coupling_size_MHz": 0.196, "highest_NQR_line_MHz": 0.148}, "O1": {"Vzz_1e21_V_per_m2": -13.0, "asymmetry": 0.44, "Vzz_axis": "at 90° to its shortest bond (to C)", "isotope": "17O", "quadrupole_coupling_size_MHz": 8.06, "highest_NQR_line_MHz": 2.33}, "O2": {"Vzz_1e21_V_per_m2": 15.3, "asymmetry": 0.66, "Vzz_axis": "at 33° to its shortest bond (to C)", "isotope": "17O", "quadrupole_coupling_size_MHz": 9.46, "highest_NQR_line_MHz": 2.65}}}, "ground_state": {"method": "r²SCAN+rVV10", "program": "dft", "energy_above_hull_meV_per_atom": 152, "magnetic_order": "none"}, "notes_on_the_results": {"notes": ["By Löwdin's projections, O1's p orbital along the axis of Vzz holds 1.79 electrons, and the two across it 1.50 each on average; O2's p orbital along the axis of Vzz holds 1.28 electrons, and the two across it 1.71 each on average. These counts move charge from anions to cations, so they compare only between sites with like neighbours, and to about 0.03 electron. In our tests such counts followed large changes of a gradient, but not always those of about 10%.", "The remaining notes are on the crystal's structure and ground state.", "Its volume ends 6% smaller than in the measured structure from which it began. The calculation leaves out thermal and zero-point expansion.", "Another structure of this formula, a measured one (COD 2238479) in space group P2_1/c, made of separate C₅H₈O₃ molecules whose atoms are bonded differently, lies 18 meV per atom below the crystal."]}, "run_times": {"this_property": ["r²SCAN+rVV10 single point with electric field gradients (32 atoms, 180 k-points): 7 s on 16 vCPUs (AMD EPYC).", "r²SCAN+rVV10 single point (32 atoms, 180 k-points): 17 s on 16 vCPUs (Intel Xeon).", "Together these used 6.4 vCPU-minutes."]}}